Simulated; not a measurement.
{"formula": "MgZnTe2", "space_group": "Pmn2_1", "property": "lattice thermal conductivity", "of": {"temperature_K": 600}, "method": {"name": "the phonons' Boltzmann equation with three-phonon, four-phonon and isotope scattering, and wave-like tunnelling between branches, on forces from r²SCAN+rVV10", "program": "The DFT code, phono3py 4.13 and FourPhonon 1.3, with our own scripts for the force constants", "known_error": "In our tests near 300 K, some in PBEsol, crystals that were too anharmonic for this method or had imaginary modes came out at 0.3 to 4 times the measured value."}, "notes": ["Mg and Zn are ordered here on sites with like surroundings, over which a real sample may mix them at random. The conductivity is the ordered model's. Scattering by disorder is left out, so the disordered alloy's may be several times lower, above all where it mixes unlike masses.", "An element's sites are numbered in the order in which the structure lists them.", "Wavevectors q are in the reciprocal axes of the conventional cell.", "The values leave out spin–orbit coupling.", "The remaining notes are on the crystal's structure and ground state.", "The gap in r²SCAN+rVV10 is typically 20 to 30% too narrow, by our tests.", "With spin–orbit coupling a gap in r²SCAN+rVV10 is usually too narrow, so it needn't be nearer the real one than the gap without."], "caution": "Some of these results are doubtful; see the notes after them.", "values": {"conductivity_W_per_m_K": null}, "structure": {"cell": {"a": 4.408, "b": 8.892, "c": 6.26}, "sites": [["Mg", "2a", 0, 0.1315, 0], ["Zn", "2a", 0, 0.6169, 0.0024], ["Te", "2a", 0, 0.3843, 0.2641], ["Te", "2a", 0, 0.8656, 0.2341]], "relaxed_in": "r²SCAN+rVV10", "starting_structure": "a calculated one from the Alexandria database"}, "ground_state": {"method": "r²SCAN+rVV10", "program": "dft", "energy_above_hull_meV_per_atom": 15, "magnetic_order": "none"}, "notes_on_the_results": {"notes": ["The conductivity isn't settled, since in displacements as large as thermal motion's at 600 K the cubic forces are 31.2% of the harmonic ones, and we trust force constants of the lattice at rest only up to 30%. Its phonons' widths are on average 2.9% of their frequencies. The fitted force constants give no imaginary phonon.", "The solution itself came to 4.65 W/(m K), as a mean over directions. That and the figures below may be far off, and count as no values. In our tests, crystals that were too anharmonic mostly came out at 0.4 to 0.9 times their measured conductivities, but CuI at 4 times. The force constants were fitted to the forces in 178 randomly displaced supercells, with Born charges found by perturbation theory with r²SCAN.", "By direction, the solution came to 5.01 W/(m K) along a, 4.40 along b and 4.53 along c.", "The heat capacity is 1.33 MJ/(m³ K). In displacements as large as classical thermal motion's, the cubic forces are 31% of the harmonic ones. The strongest bonds set that figure, which says little of a loosely held atom. Over all the modes, most of which carry little heat, the phonons' widths are on average 2.9% of their frequencies, and would be 1.1% without four-phonon scattering. Four-phonon collisions make 30% of the scattering of those that carry the heat.", "Half of the heat is carried by phonons below 30 cm⁻¹, and nine tenths below 71, in a spectrum that reaches 286 and whose widest gap runs from 189 to 243. Half is carried by free paths of over 110 nm, in modes that hold 0.83% of the heat capacity. Half is carried by phonons that are faster than 2.0 km/s, and half by those that live longer than 57 ps. These medians follow whichever modes still carry the heat, so more scattering can raise them.", "By frequency, 20% of the heat is carried below 20 cm⁻¹, and from there, in steps of 10 cm⁻¹, the shares are 30, 19, 9, 5, 6, 3 and 3%, with 4% above 90. By branch, counted from the lowest at each wavevector, the first 6 carry 25, 28, 22, 4, 2 and 2%, and the other 18 together 16%.", "These are the 8 modes with the largest shares of the heat on this mesh of 1,309 wavevectors, each with its number of equivalent wavevectors, its frequency, speed and lifetime, and their joint share: branch 3 at q = (1/17, 1/7, 1/11), ×8, 32 cm⁻¹, 3.6 km/s, 72 ps, 3.0%; branch 3 at q = (1/17, 0, 1/11), ×4, 26 cm⁻¹, 3.9 km/s, 100 ps, 2.8%; branch 3 at q = (0, 1/7, 1/11), ×4, 30 cm⁻¹, 4.0 km/s, 92 ps, 2.7%; branch 3 at q = (0, 1/7, 0), ×2, 21 cm⁻¹, 3.8 km/s, 140 ps, 2.4%; branch 3 at q = (1/17, 0, 0), ×2, 18 cm⁻¹, 3.9 km/s, 170 ps, 2.3%; branch 3 at q = (1/17, 1/7, 0), ×4, 24 cm⁻¹, 3.5 km/s, 86 ps, 1.9%; branch 2 at q = (1/17, 1/7, 1/11), ×8, 20 cm⁻¹, 2.3 km/s, 110 ps, 1.9%; branch 2 at q = (1/17, 1/7, 0), ×4, 15 cm⁻¹, 2.2 km/s, 200 ps, 1.8%. The modes nearest Γ also stand for the longer waves that the mesh misses, so their shares, and those of the lowest frequencies, depend on the mesh. The four-phonon rates are sampled at random, so the lifetime and share of a mode that is scattered mostly that way can be far off.", "It would be 47% higher without four-phonon scattering, 1% higher with one isotope of each element, and 1% higher by relaxation times. Tunnelling between modes gives 2% of it, or 0.11 W/(m K), which is left out of the shares of the heat above. Our own correction for the longest sound waves, which phono3py's mesh samples poorly, gives 12% of the conductivity. In grains of 100 nm, whose walls scatter every phonon, it is 2.46 W/(m K), or 53% as much. That includes 0.12 W/(m K) of tunnelling, which was calculated again with the walls' scattering added to the modes' widths. Of the heat in those grains, tunnelling aside, half is carried below 42 cm⁻¹ and nine tenths below 86, and the lowest three branches carry 58%. With tunnelling, the conductivity within such a grain is 2.81 W/(m K) along a, 2.29 along b and 2.30 along c.", "By the fitted force constants, the lowest optical mode at Γ is 46 cm⁻¹, moving the atoms mostly along a, with 78% of its kinetic energy on Te (61% on Te2 and 17% on Te1), 11% on Mg and 10% on Zn; and the lowest mode of the waves that double the cell, at q = (0, 1/2, 0), is 24 cm⁻¹, moving the atoms mostly along a, with 69% of its kinetic energy on Te (54% on Te1 and 14% on Te2) and 29% on Zn. Under 40 cm⁻¹ the fit can be off by tens of cm⁻¹, and can hide a weak instability. A mode can be low because its atoms are heavy, so these shares needn't show which atom is held most loosely.", "A separate calculation of its harmonic spectrum, by frozen waves, found no imaginary mode at its own wavevectors."]}, "run_times": {"this_property": ["Drawing of randomly displaced supercells: 2 s on 4 vCPUs (AMD EPYC).", "r²SCAN+rVV10 single point, 176 runs: from 7 s (32 atoms, 2×2×2 k-mesh) to 20 s (40 atoms, 2×2×2 k-mesh) on 16 vCPUs (AMD EPYC), summing to 31 min.", "r²SCAN+rVV10 single point, 6 runs (24 atoms, 8 k-points): 15 to 17 s each on 4 vCPUs, summing to 98 s.", "r²SCAN DFPT permittivity and Born charges with their ground state (8 atoms, 72 k-points, 192-point k-mesh for the density and further k-points of its own for the field's response): 47 s on 16 vCPUs (AMD EPYC).", "phono3py and FourPhonon, phonon Boltzmann transport with three-phonon scattering and randomly sampled four-phonon processes, after a fit of force constants to given forces (8 atoms, 1,309 three-phonon q-points): 4.3 min on 16 vCPUs (AMD EPYC).", "Together these used 9.7 vCPU-hours."]}}